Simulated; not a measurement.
{"formula": "CaSi2B2O8", "space_group": "P-1", "property": "spin–orbit splittings at the band edges", "method": {"name": "r²SCAN with spin–orbit coupling", "program": "dft", "known_error": "In our tests on 11 semiconductors with no atom heavier than tellurium, r²SCAN's split-off energies were typically 5% under the measured ones (in Carrier and Wei, arXiv:cond-mat/0403409), while its gaps are usually too narrow, and its spin splittings have had only one test against measurement (Sakano et al., arXiv:1205.3005)."}, "notes": ["The bands, and so the gap, were made self-consistent with spin–orbit coupling, with no atom moved.", "The crystal has an inversion, which with time reversal keeps every level twofold, so no band's spins are split.", "Coordinates of k are in the reciprocal axes of the conventional cell.", "The remaining notes are on the crystal's structure and ground state.", "The gap in r²SCAN is typically 20 to 30% too narrow, by our tests."], "structure": {"cell": {"a": 5.65, "b": 5.676, "c": 7.011, "alpha": 104.13, "beta": 90.91, "gamma": 95.82}, "sites": [["Ca", "2i", 0.0822, 0.3171, 0.2211], ["Si", "2i", 0.3152, 0.8254, 0.5109], ["Si", "2i", 0.4344, 0.9054, 0.1564], ["B", "2i", 0.0576, 0.2036, 0.7691], ["B", "2i", 0.3829, 0.5268, 0.7759], ["O", "2i", 0.0406, 0.7621, 0.4113], ["O", "2i", 0.1295, 0.8798, 0.109], ["O", "2i", 0.1906, 0.4353, 0.8792], ["O", "2i", 0.2422, 0.0202, 0.7376], ["O", "2i", 0.3014, 0.5797, 0.6021], ["O", "2i", 0.3873, 0.074, 0.3947], ["O", "2i", 0.4276, 0.6434, 0.2571], ["O", "2i", 0.4897, 0.2103, 0.0829]], "relaxed_in": "r²SCAN", "starting_structure": "a calculated one from the Materials Cloud three-dimensional crystals database, as copied in the data set Massive Atomic Diversity"}, "values": {"r²SCAN_gap_without_the_coupling_eV": 6.74, "r²SCAN_gap_with_the_coupling_eV": 6.74, "valence_top_at": "zone-boundary point k = (0.5, −0.5, 0)", "conduction_bottom_at": "zone-boundary point k = (0.5, 0, −0.5)", "valence_spin_splitting_meV": 0, "valence_spin_splitting_coefficient_α_eV_Å": 0, "conduction_spin_splitting_meV": 0, "conduction_spin_splitting_coefficient_α_eV_Å": 0}, "ground_state": {"method": "r²SCAN", "program": "dft", "energy_above_hull_meV_per_atom": 159, "magnetic_order": "none"}, "notes_on_the_results": {"notes": ["Without the coupling, neither edge is a threefold level that lies clear of the other bands, so no split-off energy is given.", "The remaining notes are on the crystal's structure and ground state.", "The crystal lies 159 meV per atom above another structure of this formula, a measured one (COD 9011472) in space group Pnma."]}, "run_times": {"this_property": ["r²SCAN+SOC single point with band energies (26 atoms, 48 k-points, with a search for the band edges over many further k-points): 21 s on 16 vCPUs (AMD EPYC)."]}}